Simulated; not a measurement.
{"property": "XPS core-level shifts at a defect", "host": "zinc-blende CdTe", "formula": "CdTe", "space_group": "F-43m", "defect": "As on a site of Te", "symbol": "As_Te(-1)", "charge": -1, "series": ["Core-level shifts of the host's atoms around a guest on a site of Te in zinc-blende CdTe"], "method": "Every value is calculated by DFT, and not measured, in the plane-wave PAW program VASP 6.6.1. The cell has 216 sites, on a lattice from r²SCAN in our DFT code, with one mean-value k-point, a cutoff of 320 eV and the PAW files As_GW, Cd and Te_GW. The start is the lowest state of this charge in an earlier search of many sites, shapes and spins, in r²SCAN and HSE06. Its relaxation is in the meta-GGA r²SCAN, as a closed shell. That state's bonds, charges and core levels are used to choose at most three atoms, within 5.5 Å of the defect. On that structure, r²SCAN, the screened hybrid HSE06 and the GGA PBEsol give each one's binding energy as the difference of two total energies (ΔSCF), without and with a whole core hole. Its electron leaves the cell, the valence electrons relax, and the atoms and the other core electrons are held. The hole has no spin, and there is no spin–orbit coupling. Such an energy holds a constant of the PAW file, so only its shift is given, from a reference in the same supercell. Our own code aligns each cell with the perfect one by its far atoms' core levels, and takes out the potential of a charged defect's images, as Kumagai and Oba's point charges (Phys. Rev. B 89, 195205) in the crystal's calculated static permittivity. Bader charges are from critic2, with the smooth valence density summed in the whole density's basins, so they can differ from all-electron ones. The warm-ups start from neutral atoms' density, which in a charged cell draws a harmless warning from VASP's mixer (BRMIX).", "definitions": "A positive shift is to a higher binding energy. It's that between two peaks of one sample, with one Fermi level, in the limit of few defects. A defect that moves the Fermi level also moves all the peaks together, which isn't counted. A charged defect's own potential is counted, with no screening by free carriers or by a nearby defect of the other sign. The initial-state part is from the Kohn–Sham core level in the ground state, and the screening part is the rest, which is negative where the electrons screen the hole better than at the reference. The final state is the one that an SCF with a closed shell reached, and there are no satellites, widths or intensities. Few atoms lie beside a dilute defect, so a shift doesn't show that its peak could be seen. A small v is a vacancy.", "lab_check": "This method missed its lab check, whose mark was a mean miss of 25%. On 36 shifts of a host's atom with one or two known bonds changed, r²SCAN's mean miss was 0.63 eV, or 56% of the measured shifts' mean size (59% in HSE06 and 52% in PBEsol). Of the 34 that were measured at 0.3 eV or more, it gave 33 the right sign and 1 almost no shift, but it gave the smaller shift of Si–H in silicon the wrong sign. All are lines of O, C, Si, Ge or As, so no metal's line was checked, and none was measured at a lone defect in a bulk crystal. They are of the same bond at a surface, at an interface or in a film, where its strain, screening and charge differ. Our shift was too large in 13 of the 14 where our defect was charged (mostly O–H), and too small in 15 of the 22 where it was neutral. On 6 shifts between two forms of a guest, mostly in heavily doped or implanted samples, r²SCAN's mean miss was 2.55 eV (89%), with every sign right. Most of that miss is from two shifts in SiO₂ between forms of opposite charge, which it made about 2.5 times too large.", "known_error": "In our tests in r²SCAN, a cell about twice as large moved 35 shifts at 16 charged defects by a mean 0.02 eV (1.5% of their mean size) and at most 0.08, and 12 shifts at 6 neutral ones by a mean 0.04 eV (6%) and at most 0.15, at a deep defect in silicon. A cutoff of 600 eV with harder PAW files for the light elements moved 20 shifts by a mean 0.01 eV (0.7%). Like atoms' core levels in the perfect cells differ by up to 0.04 eV, and mostly by under 0.01, so a shift of under 0.1 eV means little. Searching 61 defects again, with three times the random moves, found a lower state at 7 of their 183 stable charges (4%).", "notes": ["As's own line isn't given, as this defect is the reference for As's other forms in this crystal."], "lines": [{"line": "Cd 3d", "atom": "Cd3", "which": "the Cd whose bonds the defect changes most, or one of several such, which is on or near a site of its own, 2.6 Å from the nearest part of the defect", "neighbours_in_r²SCAN": "1 As at 2.59 Å and 3 Te at 2.89 Å", "Bader_charge_in_r²SCAN_e": 0.57, "against": "the line of Cd in the perfect crystal", "shift_eV": {"r²SCAN": -0.6, "HSE06": -0.61, "PBEsol": -0.53}, "agreement_between_methods": "The three methods agree on the sign. They span 0.08 eV, or 14% of their mean size.", "parts_in_r²SCAN_eV": {"initial_state": -0.57, "screening": -0.03}, "alignment_and_images_included_in_r²SCAN_eV": -0.21, "reference_sites_in_r²SCAN": [{"neighbours": "4 Te at 2.84 Å", "Bader_charge_e": 0.6}]}, {"line": "Te 3d", "atom": "Te16", "which": "of the Te at and around the defect, the one with the largest initial-state shift, which is on or near a site of its own, 4.6 Å from the nearest part of the defect", "neighbours_in_r²SCAN": "4 Cd at 2.82 to 2.89 Å", "Bader_charge_in_r²SCAN_e": -0.6, "against": "the line of Te in the perfect crystal", "shift_eV": {"r²SCAN": -0.31, "HSE06": -0.31, "PBEsol": -0.29}, "agreement_between_methods": "The three methods agree on the sign. They span 0.02 eV, or 7% of their mean size.", "parts_in_r²SCAN_eV": {"initial_state": -0.3, "screening": -0.01}, "alignment_and_images_included_in_r²SCAN_eV": -0.2, "reference_sites_in_r²SCAN": [{"neighbours": "4 Cd at 2.84 Å", "Bader_charge_e": -0.6}]}], "structure_in_r²SCAN": {"shape": "One As lies on a 4-fold site of Te, with 4 Cd at 2.59 Å.", "largest_force_eV_per_Å": 0.03, "triplet_above_the_closed_shell_at_this_structure_and_k_point_eV": 1.62, "nearest_and_most_shifted_atoms": {"columns": "atom, x, y and z (Å from the defect's middle), Bader charge (e), and initial-state shift (eV; Cd 3d and Te 3d) from its own site in the perfect crystal, or for one of the defect's own atoms from its reference", "rows": ["As1 0.000 0.000 0.000 -0.69 –", "Cd2 -1.492 -1.493 -1.493 +0.57 -0.57", "Cd3 -1.492 1.493 1.493 +0.57 -0.57", "Cd4 1.493 1.493 -1.493 +0.57 -0.57", "Cd5 1.493 -1.493 1.494 +0.57 -0.57", "Te6 -3.254 -0.021 -3.254 -0.60 -0.30", "Te7 -3.253 3.254 0.023 -0.60 -0.30", "Te8 -3.254 -3.254 -0.021 -0.60 -0.30", "Te9 3.254 -3.254 0.021 -0.60 -0.30", "Te10 0.021 3.254 -3.254 -0.60 -0.30", "Te11 3.254 3.255 -0.020 -0.60 -0.30", "Te12 3.254 0.021 -3.254 -0.60 -0.30", "Te13 -0.021 -3.254 -3.254 -0.60 -0.30", "Te14 0.021 -3.254 3.255 -0.60 -0.30", "Te15 3.254 -0.021 3.255 -0.60 -0.30", "Te16 -3.254 0.021 3.255 -0.60 -0.30", "Te17 -0.021 3.255 3.255 -0.60 -0.30"]}, "primitive_cell_Å": ["3.2787 -3.2787 0.0000", "-3.2787 0.0000 -3.2787", "3.2787 3.2787 0.0000"], "supercell_matrix": [[-3, -6, -3], [-3, 0, 3], [-3, 0, -3]], "nearest_image_Å": 19.7}, "run_times": ["r²SCAN relaxation in VASP, with core levels and a triplet's single point (216 atoms): 1,800 s on 16 vCPUs (AMD EPYC).", "r²SCAN relaxation of the perfect cell in VASP, with core levels (216 atoms): 1,719 s on 16 vCPUs (AMD EPYC).", "r²SCAN single point in VASP, and its Bader charges in critic2, 2 runs (216 atoms): 1,289 to 2,111 s each on 16 vCPUs (AMD EPYC).", "r²SCAN single points without a core hole and with each, in VASP, from a semilocal warm-up, 3 runs (216 atoms): 1,744 to 6,026 s each on 16 vCPUs (AMD EPYC, Intel Xeon).", "HSE06 single point without a core hole, in VASP, from a semilocal warm-up, 2 runs (216 atoms): 5,432 to 5,551 s each on 16 vCPUs (AMD EPYC, Intel Xeon).", "HSE06 single point with a core hole, in VASP, from a semilocal warm-up, 4 runs (216 atoms): 4,239 to 8,454 s each on 16 vCPUs (AMD EPYC, Intel Xeon).", "PBEsol single points without a core hole and with each, in VASP, from a semilocal warm-up, 3 runs (216 atoms): 1,318 to 1,915 s each on 16 vCPUs (AMD EPYC, Intel Xeon).", "PBEsol single point without a core hole, in VASP, from a semilocal warm-up (216 atoms): 646 s on 16 vCPUs (Intel Xeon)."]}